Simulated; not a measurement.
{"material": "amorphous SiO₂/largely crystalline HfO₂ with an oxide layer of 50% Na and 50% Tc, at 10.9×10¹⁴ cations/cm²", "family": "thinner and thicker dipole layers between amorphous silica and largely crystalline hafnia", "design": {"dopant": "Na", "codopant": "Tc", "share": 50, "cations": 12}, "added_cations_1e14_per_cm2": {"Na": 5.44, "Tc": 5.44}, "method": "Learned potentials made this structure. NEP89 quenched the two films, and PET-MAD relaxed them, and then, with every mass set to 25 u, melted the middle of the stack at 5000 K, held it at 3200 K for 4.5 ps, cooled it to 1400 K in 9 ps and then to 100 K, and relaxed it. r²SCAN at 500 eV (PAW, Γ point, dipole correction) then relaxed it for up to 12 steps, towards 0.12 eV/Å. Atoms tagged 0 stayed where the potentials put them, and those tagged 2 moved as one body. The undoped stacks' and crystalline oxides' values were calculated beforehand in the DFT code, with the same PAW files. A threshold shift is the vacuum step of a blank, which is the same stack with a layer of HfO₂, less this stack's. In trials with Tc alone, at eight cations a cell, no chain of bonds joined the silica to the hafnia in 8 of 11 cells. The shift of such a cell is that of two separate faces with the oxide between them, and not of a bonded gate stack. The blank's layer has as many cations as this one. What HSE06 adds to the blank is taken from a blank with eight. No cell was tested for whether bonds still join the silica to the hafnia.", "check_against_measurements": "At this dose the method failed its check. With La, Al and Y, mean shifts from the blank were 0.37 V off, where predicting no shift gives 0.29, though the three came out in the measured order. From the stack with no layer, which wasn't the check's zero, they were 0.20 V off. The measured values were interpolated or scaled from other doses, and the other elements and quantities are unchecked at this one. No measured shift was compared for Na. No measured shift was compared for Tc.", "limits": "There is no silicon channel, gate metal or fixed charge, and the layer was put at the interface by hand. The potentials have no explicit long-range electrostatics. PET-MAD's energies favour large dipoles more than r²SCAN's do, so it probably exaggerates differences between layers. The slab's free faces can set its gap. The melt's height is fixed by an assumed volume for each oxide, which the added thickness mostly repeats.", "note": "This is one small glass. Its step scatters from glass to glass by 0.6 to 1.2 V, depending on the layer, so only the mean of many is a prediction. A state's shares are as the DFT code divides it among the atoms, and another division would give other shares.", "zero_of_the_shifts": "The blank only adds HfO₂ to HfO₂, which should shift nothing, yet its vacuum step lies 0.41 ± 0.05 V from that of the stack with no layer, for an unknown cause. So the zero of these shifts is unsure by about that much, and those from the blank were mostly more negative than the measured ones.", "r2SCAN": {"vacuum_step_hafnia_less_silica_eV": 0.094, "slab_gap_eV": 0.954, "highest_filled_state_shares": {"O": 0.95, "Si": 0.0, "Hf": 0.05, "Na": 0.0, "Tc": 0.0}, "lowest_empty_state_shares": {"O": 0.5, "Si": 0.01, "Hf": 0.0, "Na": 0.0, "Tc": 0.49}, "threshold_shift_V": -2.372, "largest_force_left_eV_per_angstrom": 0.182, "dopants": {"Na": {"effective_coordination_number": 3.97, "oxygen_bond_angstrom": 2.359, "share_of_its_oxygens_on_Si": 0.33, "share_of_its_oxygens_on_Hf": 0.33}, "Tc": {"effective_coordination_number": 3.99, "oxygen_bond_angstrom": 1.72, "share_of_its_oxygens_on_Si": 0.04, "share_of_its_oxygens_on_Hf": 0.44}}, "Si_O_Si_bridges": 46, "oxygens_on_one_Si": 4, "O_O_bonds": 0}, "structure_from_the_learned_potentials": {"cell_angstrom": [10.5, 10.5, 32.0], "elements": "O O O Si O O Si O O Si Si Si O O Si Si O Si O Si O Si Si Si O O Si O Si O O O Si Si O O Si O O Si O O Si O O O O O O O O O O Si O Si Si O O Si O O O O O O O O Si O O O O Hf Hf O O O O O O O O Hf Hf O O Hf O O O Hf O O O O Hf Hf O O O O Hf O Hf O O O Hf O Hf Hf O O O O O Hf Hf Hf O O O Hf Hf O O Hf O Hf O O O Hf O Hf O O O O Hf O Hf O O Na Na Na O O Na O O O O O O Na O Tc O O O Tc O O Tc Tc O Tc O O O O Na O O Tc O O", "tags": "011011110011110001000010000011011101011110111101000011001110011110001010212112212221211212111111112222111222212212111221122122111222221121122211111111111111111111111111111111111111", "positions_angstrom": [[9.99, 1.163, 5.295], [7.066, 1.086, 10.918], [3.506, 1.265, 15.053], [6.334, 0.602, 7.085], [10.26, 8.381, 9.272], [5.12, 2.823, 11.066], [6.747, 2.674, 11.087], [10.391, 9.531, 11.758], [8.33, 4.993, 7.787], [7.31, 4.896, 9.051], [0.201, 1.574, 9.083], [4.35, 8.851, 9.735], [8.117, 9.256, 10.484], [0.543, 2.73, 10.16], [10.016, 8.405, 7.675], [2.273, 7.023, 6.905], [2.165, 5.665, 6.007], [8.628, 5.806, 11.414], [5.89, 4.426, 8.371], [10.462, 2.546, 6.084], [2.137, 4.033, 8.076], [7.879, 7.685, 5.861], [4.459, 4.289, 11.33], [8.198, 4.75, 6.17], [9.816, 9.944, 7.175], [5.176, 10.099, 6.533], [4.969, 8.501, 6.755], [7.59, 0.715, 6.066], [1.825, 5.114, 12.204], [7.628, 6.037, 10.131], [8.616, 7.689, 7.299], [3.241, 4.292, 12.361], [10.433, 3.184, 11.592], [9.577, 8.585, 10.713], [2.608, 6.528, 8.43], [7.486, 3.46, 9.892], [9.007, 10.452, 5.85], [0.842, 3.899, 12.702], [3.953, 4.891, 9.931], [7.866, 0.204, 9.794], [1.078, 0.097, 13.851], [3.49, 7.952, 6.31], [6.705, 4.71, 13.175], [9.533, 7.151, 11.474], [9.318, 0.861, 9.55], [6.249, 4.645, 14.662], [8.546, 9.016, 5.098], [9.397, 4.395, 11.25], [6.987, 0.029, 8.45], [0.841, 7.789, 6.954], [8.214, 6.169, 5.328], [1.482, 3.083, 5.723], [5.08, 8.41, 11.042], [0.62, 0.373, 12.284], [6.249, 7.796, 6.017], [5.566, 3.624, 6.972], [2.502, 5.146, 9.251], [7.92, 5.774, 12.863], [1.447, 0.539, 8.994], [2.477, 4.132, 6.491], [10.492, 2.224, 7.667], [4.139, 3.031, 19.107], [4.137, 0.08, 9.721], [2.653, 8.769, 9.882], [5.581, 5.219, 12.055], [5.664, 2.043, 7.285], [4.088, 3.887, 6.344], [4.992, 8.235, 8.344], [2.524, 10.398, 10.011], [6.736, 4.058, 5.924], [1.534, 5.267, 10.552], [9.41, 3.754, 5.74], [3.493, 0.473, 24.888], [1.211, 7.493, 22.467], [2.08, 5.729, 25.373], [9.92, 10.345, 19.516], [1.446, 1.925, 19.815], [8.701, 2.231, 26.853], [8.703, 9.227, 26.854], [10.041, 1.281, 21.881], [0.965, 0.48, 25.088], [6.216, 3.981, 25.088], [0.643, 9.23, 26.9], [2.957, 6.369, 19.924], [9.997, 0.479, 26.48], [10.102, 6.422, 22.8], [2.904, 8.32, 18.855], [2.081, 9.229, 25.374], [10.373, 3.757, 20.92], [8.702, 5.731, 26.855], [8.431, 7.017, 20.556], [6.432, 4.032, 22.652], [7.448, 2.224, 23.248], [3.433, 0.394, 18.313], [7.501, 5.654, 23.296], [3.757, 9.428, 13.665], [5.734, 2.06, 20.318], [8.314, 0.498, 22.662], [8.744, 7.474, 24.896], [3.451, 9.227, 26.846], [8.745, 0.475, 24.897], [0.642, 2.23, 26.901], [8.02, 0.368, 18.88], [2.323, 9.947, 20.834], [4.722, 7.513, 22.994], [6.217, 0.482, 25.088], [3.491, 3.977, 24.89], [0.963, 3.979, 25.085], [4.744, 7.479, 26.475], [2.349, 5.168, 18.218], [7.333, 9.231, 25.381], [2.079, 2.231, 25.373], [9.851, 8.843, 21.928], [5.89, 2.23, 26.901], [9.211, 2.22, 19.055], [9.522, 4.612, 17.386], [4.86, 6.435, 19.307], [4.744, 0.479, 26.474], [9.997, 3.979, 26.479], [9.845, 8.402, 19.953], [4.686, 9.474, 23.056], [0.966, 7.479, 25.087], [6.218, 7.481, 25.09], [3.246, 4.048, 22.687], [4.744, 3.979, 26.474], [5.891, 5.729, 26.902], [1.97, 9.256, 23.288], [6.516, 7.472, 19.773], [2.359, 2.19, 23.186], [7.331, 2.231, 25.38], [3.449, 2.228, 26.844], [3.451, 5.731, 26.845], [0.644, 5.728, 26.9], [9.996, 7.479, 26.479], [6.411, 1.5, 18.553], [8.395, 7.387, 22.61], [3.493, 7.475, 24.889], [7.372, 0.735, 20.875], [7.603, 9.243, 23.281], [8.742, 3.978, 24.897], [7.332, 5.73, 25.382], [5.891, 9.232, 26.901], [3.264, 0.281, 22.658], [2.443, 9.44, 16.063], [2.039, 0.48, 11.485], [3.901, 7.285, 12.52], [5.618, 2.591, 15.33], [5.493, 10.31, 12.111], [4.861, 5.352, 22.934], [4.33, 0.696, 20.897], [5.648, 5.997, 16.323], [2.075, 5.72, 23.308], [8.107, 0.056, 16.703], [10.079, 7.255, 18.091], [2.785, 4.67, 20.883], [2.056, 2.576, 17.236], [3.296, 7.393, 21.658], [10.297, 7.33, 13.729], [7.179, 3.221, 12.563], [3.567, 9.784, 19.557], [8.956, 6.634, 15.63], [4.254, 4.027, 16.538], [5.238, 9.146, 19.64], [10.379, 2.161, 20.355], [6.379, 0.408, 14.473], [6.783, 3.715, 20.779], [2.709, 10.326, 14.669], [8.974, 6.193, 17.273], [8.543, 9.184, 14.262], [3.176, 3.674, 17.818], [10.144, 1.678, 12.254], [4.839, 2.801, 22.27], [6.374, 8.478, 15.823], [1.041, 7.293, 20.435], [10.14, 4.281, 23.146], [7.824, 8.895, 19.0], [6.285, 7.489, 21.745], [7.36, 9.775, 15.327], [1.77, 6.47, 12.985], [7.35, 6.315, 17.938]]}, "structure_after_r2SCAN": {"cell_angstrom": [10.5, 10.5, 32.0], "elements": "O O O Si O O Si O O Si Si Si O O Si Si O Si O Si O Si Si Si O O Si O Si O O O Si Si O O Si O O Si O O Si O O O O O O O O O O Si O Si Si O O Si O O O O O O O O Si O O O O Hf Hf O O O O O O O O Hf Hf O O Hf O O O Hf O O O O Hf Hf O O O O Hf O Hf O O O Hf O Hf Hf O O O O O Hf Hf Hf O O O Hf Hf O O Hf O Hf O O O Hf O Hf O O O O Hf O Hf O O Na Na Na O O Na O O O O O O Na O Tc O O O Tc O O Tc Tc O Tc O O O O Na O O Tc O O", "tags": "011011110011110001000010000011011101011110111101000011001110011110001010212112212221211212111111112222111222212212111221122122111222221121122211111111111111111111111111111111111111", "positions_angstrom": [[9.99, 1.163, 5.295], [7.098, 1.058, 10.894], [3.555, 0.996, 15.111], [6.334, 0.602, 7.085], [10.261, 8.338, 9.269], [5.155, 2.771, 10.968], [6.778, 2.64, 11.036], [10.43, 9.512, 11.707], [8.33, 4.993, 7.787], [7.31, 4.896, 9.051], [0.202, 1.566, 9.079], [4.353, 8.849, 9.732], [8.129, 9.22, 10.464], [0.52, 2.718, 10.165], [10.016, 8.405, 7.675], [2.273, 7.023, 6.905], [2.165, 5.665, 6.007], [8.573, 5.788, 11.436], [5.89, 4.426, 8.371], [10.462, 2.546, 6.084], [2.137, 4.033, 8.076], [7.879, 7.685, 5.861], [4.431, 4.177, 11.329], [8.198, 4.75, 6.17], [9.816, 9.944, 7.175], [5.176, 10.099, 6.533], [4.969, 8.501, 6.755], [7.59, 0.715, 6.066], [1.859, 5.005, 12.174], [7.57, 6.025, 10.149], [8.616, 7.689, 7.299], [3.14, 3.978, 12.236], [10.384, 3.181, 11.588], [9.58, 8.545, 10.715], [2.608, 6.528, 8.43], [7.514, 3.434, 9.843], [9.007, 10.452, 5.85], [0.752, 3.928, 12.71], [3.966, 4.919, 9.97], [7.885, 0.169, 9.783], [1.07, 0.116, 13.822], [3.49, 7.952, 6.31], [6.694, 4.578, 13.239], [9.505, 7.121, 11.495], [9.336, 0.823, 9.529], [6.388, 4.444, 14.757], [8.546, 9.016, 5.098], [9.357, 4.393, 11.224], [6.987, 0.029, 8.45], [0.841, 7.789, 6.954], [8.214, 6.169, 5.328], [1.482, 3.083, 5.723], [5.11, 8.415, 11.021], [0.613, 0.371, 12.252], [6.249, 7.796, 6.017], [5.566, 3.624, 6.972], [2.516, 5.143, 9.256], [7.816, 5.718, 12.846], [1.46, 0.543, 8.966], [2.477, 4.132, 6.491], [10.492, 2.224, 7.667], [3.939, 2.788, 18.737], [4.14, 0.079, 9.716], [2.658, 8.77, 9.872], [5.456, 5.074, 12.22], [5.664, 2.043, 7.285], [4.088, 3.887, 6.344], [4.992, 8.235, 8.344], [2.525, 10.399, 9.993], [6.736, 4.058, 5.924], [1.527, 5.223, 10.537], [9.41, 3.754, 5.74], [3.299, 0.234, 24.513], [1.214, 7.211, 22.152], [1.887, 5.49, 24.998], [9.826, 10.211, 19.054], [1.295, 1.81, 19.492], [8.508, 1.992, 26.478], [8.509, 8.988, 26.479], [9.837, 1.207, 21.5], [0.772, 0.241, 24.713], [6.023, 3.742, 24.713], [0.45, 8.992, 26.525], [2.878, 6.208, 19.54], [9.803, 0.24, 26.105], [9.952, 6.425, 22.349], [2.773, 8.133, 18.492], [1.888, 8.99, 24.999], [10.254, 3.702, 20.56], [8.508, 5.492, 26.48], [8.326, 6.856, 20.16], [6.314, 3.781, 22.297], [7.261, 1.973, 22.872], [3.27, 0.217, 17.952], [7.346, 5.459, 22.894], [3.653, 9.327, 13.487], [5.606, 1.867, 19.948], [8.16, 0.188, 22.277], [8.551, 7.235, 24.521], [3.258, 8.988, 26.471], [8.551, 0.236, 24.522], [0.449, 1.991, 26.526], [7.922, 0.229, 18.548], [2.178, 9.76, 20.453], [4.667, 7.263, 22.666], [6.024, 0.243, 24.713], [3.298, 3.738, 24.515], [0.77, 3.74, 24.71], [4.551, 7.24, 26.1], [2.257, 4.985, 17.834], [7.139, 8.992, 25.006], [1.886, 1.992, 24.998], [9.328, 8.974, 21.493], [5.697, 1.991, 26.526], [9.05, 2.111, 18.726], [9.638, 4.49, 17.398], [4.768, 6.258, 18.829], [4.55, 0.24, 26.099], [9.803, 3.74, 26.104], [9.723, 8.31, 19.638], [4.469, 9.204, 22.715], [0.773, 7.24, 24.712], [6.024, 7.242, 24.715], [3.111, 3.81, 22.297], [4.551, 3.74, 26.099], [5.698, 5.49, 26.527], [1.75, 9.041, 22.898], [6.425, 7.309, 19.352], [2.228, 1.95, 22.79], [7.138, 1.992, 25.005], [3.256, 1.989, 26.469], [3.258, 5.492, 26.47], [0.451, 5.489, 26.525], [9.803, 7.24, 26.104], [6.321, 1.421, 18.132], [8.174, 7.23, 22.218], [3.3, 7.236, 24.514], [7.194, 0.534, 20.483], [7.285, 9.01, 22.939], [8.548, 3.739, 24.522], [7.138, 5.491, 25.007], [5.698, 8.993, 26.526], [3.091, 0.041, 22.287], [2.325, 9.152, 15.87], [2.035, 0.494, 11.455], [4.083, 7.182, 12.517], [6.158, 2.483, 16.029], [5.343, 10.422, 12.004], [4.711, 5.113, 22.62], [4.225, 0.449, 20.54], [5.436, 5.741, 16.358], [1.879, 5.436, 22.928], [8.027, -0.015, 16.349], [9.986, 7.244, 17.702], [2.69, 4.512, 20.496], [1.819, 2.408, 16.856], [3.226, 7.136, 21.309], [10.51, 7.2, 13.73], [7.195, 3.162, 12.514], [3.44, 9.608, 19.192], [9.105, 6.188, 15.33], [4.108, 3.747, 16.184], [5.12, 8.968, 19.188], [10.231, 2.1, 20.016], [6.486, 0.068, 14.023], [6.687, 3.491, 20.42], [2.678, 10.165, 14.595], [9.01, 5.992, 17.011], [8.774, 8.947, 14.119], [2.996, 3.444, 17.443], [10.121, 1.663, 12.237], [4.698, 2.612, 21.825], [6.493, 8.244, 15.542], [0.919, 7.201, 20.127], [9.939, 4.238, 22.77], [7.704, 8.758, 18.616], [6.135, 7.278, 21.311], [7.446, 9.542, 15.003], [1.985, 6.351, 12.959], [7.354, 6.13, 17.589]]}, "run_times": ["melt and quench of 2 cells with the learned potential PET-MAD, 64 runs (180 atoms): 3,535 to 6,091 s each on 4 vCPUs (AMD EPYC).", "r²SCAN relaxation, 128 runs (180 atoms): 208 to 1,401 s each on 16 vCPUs (AMD EPYC, Intel Xeon).", "HSE06 single point (180 atoms): 2,008 s on 16 vCPUs (AMD EPYC)."]}